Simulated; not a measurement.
{"formula": "Co2Ge3S3", "space_group": "R-3", "property": "point defect", "of": {"defect": "N on S's site", "site": ["S", "18f", 0.0189, 0.8381, 0.8345]}, "method": {"name": "r²SCAN supercell at one k-point, searched from several starting structures in PBEsol, corrected for its size, and set against HSE06's band edges", "program": "VASP 6.6.1, with our DFT code for the band edges and the permittivity, and pydefect 0.10.1 for the correction", "known_error": "Twenty-four acceptors' levels were 0.26 eV from measured ones on average, and mostly too deep; formation energies were 0.5 eV off for Schottky and Frenkel pairs, nearly all in halides, and a like calculation of neutral oxygen vacancies was 0.8 eV off."}, "notes": ["This method can miss carriers that trap themselves on low-spin Co in its oxides, so it may miss one on Co here, and a shallow level may in truth be deep.", "N₂ is taken as no richer than at 1000 K and 1 bar, and all else is at 0 K.", "Only the nearest neighbours are listed, so longer bonds may be left out. HSE06 may make the gap of a non-magnetic compound of Co far too wide, as it does pyrite's by over 1 eV, so levels may lie nearer one edge or both than is given. The edges' error also passes into the formation energies of charged states, and of those with a shallow or localised carrier."], "caution": "Some of these results are doubtful; see the notes after them.", "values": {"host_band_gap_eV": 1.19, "stable_charges": [0, -1], "transition_levels": [{"charges": "0/-1", "above_valence_band_eV": 0.01, "below_conduction_band_eV": 1.18, "kind": "shallow acceptor"}], "formation_energy_with_fermi_level_at_valence_band_top_eV": {"0": 2.72, "-1": 2.73}, "formation_energy_with_fermi_level_in_mid_gap_eV": 2.13, "growth_for_these_energies": {"favours_the_defect": "most", "chemical_potentials_from_elements_at_0_K_eV": {"N": -1.03, "S": -0.97}, "in_equilibrium_with": ["elemental Ge", "N₂ gas at 1000 K and 1 bar", "solid CoGe (structure by analogy)"]}}, "structure": {"cell": {"a": 11.304, "c": 13.877}, "sites": [["Co", "6c", 0, 0, 0.2447], ["Co", "18f", 0.0004, 0.4981, 0.7563], ["Ge", "18f", 0.0109, 0.8376, 0.3396], ["Ge", "18f", 0.0602, 0.4557, 0.6057], ["S", "18f", 0.0189, 0.8381, 0.8345], ["S", "18f", 0.0538, 0.4529, 0.1002]], "relaxed_in": "r²SCAN", "starting_structure": "a calculated one from the Materials Project"}, "ground_state": {"method": "r²SCAN", "program": "our DFT code", "energy_above_hull_meV_per_atom": 0, "magnetic_order": "none"}, "notes_on_the_results": {"notes": ["Charges from +1 to −1 were calculated, in a supercell of 64 atoms whose images lie 11.3 Å apart. There, at one mean-value k-point, away from Γ, VASP relaxed nine defect structures with PBEsol, and then, with r²SCAN, the best at each charge that the defect held. A relaxation stops, often at its first step in the second functional, once it is predicted to gain under 4 meV more in the first or 8 meV in the second, and that gain is counted. One that runs out of steps may have up to 50 meV left. The size correction (after Kumagai and Oba) uses a static permittivity of 22. Of two sites it is on the one that is lowest at a charge of −1, by 0.02 eV in PBEsol. Its other charges were started only there, and on another site its levels may differ.", "Aligned by the mean electrostatic potential, HSE06's valence-band top lies 0.14 eV below r²SCAN's, and its conduction-band bottom 0.33 eV above r²SCAN's, whose gap is 0.72 eV with the supercell's settings. Unless it is said below, a deep level stays put while those edges move, so its depth changes by that edge's shift.", "The level (0/−1) is shallow: no deeper state of its hole was found by a search that began in PBEsol, and a hydrogen-like model with a calculated band mass of 0.29 free-electron masses binds it by under 0.01 eV.", "At a charge of −1, it has 2 Ge at 1.98 to 2.10 Å and 2 Co at 2.19 to 2.27 Å, where S had 2 Co at 2.24 to 2.27 Å and 2 Ge at 2.37 to 2.56 Å.", "With the Fermi level at the valence-band top, the formation energy is 3.60 eV at a charge of +1. By these runs that charge is never stable, and in a larger cell the defect may not keep it.", "The remaining notes are on the crystal's structure and ground state.", "At its size, the gap in r²SCAN is typically 20 to 40% too narrow, by our tests, and can be under half the real one."]}, "run_times": {"this_property": ["Our DFT code, r²SCAN single point (32 atoms, 3×3×3 k-mesh): 19 s on 4 vCPUs (Intel Xeon 6975P-C).", "Our DFT code, HSE06 single point with band energies (32 atoms, 32 k-points, bands at 1 k-point): 2.2 min on 32 vCPUs (AMD EPYC).", "Our DFT code, HSE06 single point (32 atoms, 32 k-points): 4.6 min on 16 vCPUs (AMD EPYC).", "Our DFT code, r²SCAN single point with band energies (32 atoms, 54 k-points, bands at 4 k-points): 10 s on 16 vCPUs (AMD EPYC).", "Our DFT code, r²SCAN DFPT Γ-point phonons, permittivity and Born charges with their ground state (32 atoms, 54 k-points, further k-points of its own for the field's response): 10 s on one H100 GPU.", "pydefect, finite-size charge corrections, 9 runs: 2 to 3 s each on 4 vCPUs, summing to 19 s.", "Its runs, timed or not, include those on the perfect crystal, and any on an element, but not those behind its hull of competing phases."]}}